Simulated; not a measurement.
{"formula": "Sr(H2SO4)(HSO4)2", "space_group": "P-1", "property": "orbital make-up of the electronic states", "method": {"name": "r²SCAN+rVV10, with Löwdin's projections of the states", "program": "our DFT code", "known_error": "In our tests on 61 crystals, our DFT code and VASP agreed within 0.05 eV on a centre and 1 point on a share nine times in ten, but another choice of orbitals often changes a share by 10 to 60% of itself, and typically moves a centre by 0.1 eV, or by 0.3 for an early metal's d and 0.7 for a metal's p."}, "notes": ["Our DFT code projects the states on free atoms' orbitals, made orthogonal by Löwdin's method, and our own script averages over energy, so counts and shares are approximate.", "A shell's centre is the mean energy of the middle 80% of its filled states, over all its element's atoms, and its marks are the means around their 10% and 90% points. Its count includes its share of the bonds, so a formally empty shell has one too.", "Energies are from the valence-band top, and states are counted down to −12 eV. A shell may have gaps between its marks, so its centre is a mean and needn't be a level. Weight in a distant band can pull a mark far out, and the centre too.", "The shares of the highest filled and the lowest empty state are means over any states that are degenerate with them. Those within 0.3 eV can differ, since a flatter band nearby can outweigh that state.", "The empty d shell of Sr is projected on for the shares, and not for the counts.", "The d shell of Sr is wide enough to take in part of the neighbours' states, so its weight in the filled states can be too high.", "The remaining notes are on the crystal's structure and ground state.", "The gap in r²SCAN+rVV10 is typically 20 to 30% too narrow, by our tests."], "caution": "Some of these results are doubtful; see the notes after them.", "values": {"filled_shells": {"H 1s": {"electrons_per_atom": 0.4, "centre_eV": -8.3, "lower_mark_eV": -10.5, "upper_mark_eV": -3.8}, "S 3p": {"electrons_per_atom": 1.3, "centre_eV": -6.15, "lower_mark_eV": -8.9, "upper_mark_eV": -3.4}, "O 2p": {"electrons_per_atom": 4.9, "centre_eV": -2.86, "lower_mark_eV": -7.3, "upper_mark_eV": -0.4}}, "shares_within_0.3_eV_of_the_valence_band_top_percent": {"O 2p": 99, "the rest": 1}, "shares_within_0.3_eV_of_the_conduction_band_bottom_percent": {"H 1s": 20, "O 2p": 8, "Sr 4d": 1, "S 3p": 1, "the rest": 71}, "shares_of_the_highest_filled_state_percent": {"O 2p": 99, "Sr 4d": 1, "the rest": 1}, "shares_of_the_lowest_empty_state_percent": {"H 1s": 19, "O 2p": 6, "S 3p": 1, "the rest": 74}}, "structure": {"cell": {"a": 5.993, "b": 8.373, "c": 9.951, "alpha": 81.84, "beta": 83.31, "gamma": 70.78}, "sites": [["Sr", "2i", 0.0015, 0.2613, 0.4431], ["H", "2i", 0.011, 0.9782, 0.8695], ["H", "2i", 0.2525, 0.5859, 0.122], ["H", "2i", 0.4449, 0.2195, 0.6653], ["H", "2i", 0.4994, 0.1539, 0.0773], ["S", "2i", 0.1241, 0.2227, 0.0595], ["S", "2i", 0.3412, 0.99, 0.6812], ["S", "2i", 0.3839, 0.5417, 0.3191], ["O", "2i", 0.0127, 0.7141, 0.057], ["O", "2i", 0.0436, 0.3142, 0.177], ["O", "2i", 0.151, 0.0318, 0.1018], ["O", "2i", 0.1609, 0.9704, 0.6034], ["O", "2i", 0.1797, 0.4975, 0.3903], ["O", "2i", 0.2892, 0.9496, 0.828], ["O", "2i", 0.2995, 0.1854, 0.6524], ["O", "2i", 0.3413, 0.7233, 0.3315], ["O", "2i", 0.3793, 0.2118, 0.0082], ["O", "2i", 0.3987, 0.5157, 0.167], ["O", "2i", 0.3906, 0.5683, 0.6363], ["O", "2i", 0.4166, 0.0994, 0.3609]], "relaxed_in": "r²SCAN+rVV10", "starting_structure": "a calculated one from the Materials Project"}, "ground_state": {"method": "r²SCAN+rVV10", "program": "our DFT code", "energy_above_hull_meV_per_atom": 0, "magnetic_order": "none"}, "notes_on_the_results": {"notes": ["What a shell has below the lowest energy that is counted, as in the 2s bands of N, O and F, is left out, so its count can be short. That limit may run through a band here, so the marks and centres of H 1s may depend on it.", "The rest of the states lies in shells that aren't named, such as most elements' outer s, or in no orbital, as between the atoms. At the conduction-band bottom it is so large that the named shells are a poor description. Most metals' empty p shells aren't projected on, so their neighbours' counts and shares take in part of that weight."]}, "run_times": {"this_property": ["Our DFT code, r²SCAN+rVV10 single point with density of states, 2 runs (40 atoms, 60 k-points, 420-point k-mesh for the density of states): 97 s to 2.2 min each on 16 vCPUs (AMD EPYC).", "Of these, the runs added for the analysis of the shells (methods run: r²SCAN+rVV10) used 26 vCPU-minutes.", "Of these, the runs added for the analysis of the band edges (methods run: r²SCAN+rVV10) used 36 vCPU-minutes.", "A calculation may also rest on runs that weren't added for it."]}}